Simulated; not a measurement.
{"formula": "Sr4SeS3", "space_group": "C2/m", "property": "self-trapping of a carrier as a small polaron", "of": {"carrier": "electron"}, "method": {"name": "r²SCAN+rVV10 supercell at one k-point, searched from several distortions in PBEsol, with the carrier's self-interaction avoided by taking its energy from an orbital of the distorted, neutral cell and its forces from a run with a twentieth of it", "program": "VASP 6.6.1, with our DFT code for the permittivities", "known_error": "In 34 cases in oxides and halides, of which only three were free holes, it agreed with measurement on whether a carrier traps itself."}, "notes": ["A starting distortion around a single atom was calculated for Sr, and for no other element.", "Only a few of the crystal's bonds and sites were distorted, so a trap elsewhere isn't ruled out.", "The remaining notes are on the crystal's structure and ground state.", "The gap in r²SCAN+rVV10 is typically 20 to 30% too narrow, by our tests."], "structure": {"cell": {"a": 14.241, "b": 4.293, "c": 7.44, "beta": 100.04}, "sites": [["Sr", "4i", 0.1255, 0, 0.3804], ["Sr", "4i", 0.3714, 0, 0.129], ["Se", "2a", 0, 0, 0], ["S", "2d", 0, 0.5, 0.5], ["S", "4i", 0.2514, 0, 0.7491]], "relaxed_in": "r²SCAN+rVV10", "starting_structure": "a calculated one from the Materials Project"}, "values": {"trapping_energy_eV": 0.0}, "ground_state": {"method": "r²SCAN+rVV10", "program": "our DFT code", "energy_above_hull_meV_per_atom": 5, "magnetic_order": "none"}, "notes_on_the_results": {"notes": ["The supercell has 48 atoms, and its images lie 11.4 Å apart. In that cell, at one mean-value k-point, away from Γ, VASP relaxed three starting distortions with PBEsol, in which none bound the electron, and then the likeliest of them with r²SCAN+rVV10. In r²SCAN+rVV10, at that k-point, the undistorted cell's lowest empty orbital is 89% on Sr and 7% on S, counting only what lies within spheres about the atoms, which would miss much of it if it is s-like.", "No self-trapped electron was found. From the likeliest starting structure it spread too far to count as localised in both functionals, even when the forces that it exerts on the atoms were artificially increased. So the trapping energy is given as 0. A large polaron, wider than the cell, isn't ruled out."]}, "run_times": {"this_property": ["Our DFT code, r²SCAN single point, 2 runs (8 atoms): 8 s (48 k-points) and 12 s (200 k-points) on 4 vCPUs (AMD EPYC).", "Our DFT code, r²SCAN single point with band energies, 3 runs (8 atoms, 48 k-points): from 8 s (bands at 15 k-points) to 19 s (bands at 97 k-points) on 4 vCPUs (AMD EPYC), summing to 37 s.", "Our DFT code, r²SCAN DFPT Γ-point phonons, permittivity and Born charges with their ground state (8 atoms, 48 k-points, further k-points of its own for the field's response): 2.2 min on 4 vCPUs (Intel Xeon Platinum 8488C)."]}}